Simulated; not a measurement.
{"formula": "Cs2CuHgBr6", "space_group": "I4/mmm", "property": "relaxed structure and formation energy", "method": {"name": "r²SCAN+rVV10", "program": "dft"}, "notes": ["A learned potential took the relaxation's first steps, and DFT finished it. No distortion of lower symmetry was looked for, except any that an order of spins or orbitals brings, so the crystal may be unstable against one.", "The values with spin–orbit coupling rest on a further run, with no atom moved and the spins started along c. All the others leave it out.", "The hull is built from a list of measured and predicted phases of these elements, in the same method. Most of those were relaxed by a learned potential and then loosely by DFT, which in a few left the potential's cell as it was.", "In our tests the cohesive energies of 22 transition metals missed by 0.4 eV per atom on average, and a compound carries its elements' errors in proportion.", "A label such as Br1 counts that element's sites, in the structure's order.", "The formation energy is relative to bcc Cs, fcc Cu, solid Hg and solid Br₂.", "Our list of phases has no other structure of this formula, so none was compared.", "r²SCAN binds monovalent Cu in halides too weakly against divalent Cu and the metal, by 0.3 to 0.5 eV for each Cu atom in our tests against measurement. So it makes the real CuCl, CuBr and CuI unstable, and halides with less Cu too stable.", "Its gap is called direct or indirect in the zone of the magnetic cell, which is twice as large as the crystal's primitive cell and folds its bands.", "Without a U, the gap in r²SCAN+rVV10 of a compound with moments on an open d shell can be several times too narrow.", "r²SCAN+rVV10 can choose the wrong magnetic order, or give one to a crystal that really has none."], "values": {"formation_energy_eV_per_atom": -1.157, "energy_above_hull_meV_per_atom": 0, "cohesive_energy_eV_per_atom": 2.69, "band_gap_eV": 0.59, "gap_is_direct": false, "least_direct_gap_eV": 0.66, "density_g_per_cm3": 5.16, "volume_Å3_per_atom": 32.47, "magnetic_order": "antiferromagnetic", "kind_of_order_is_decided_in_this_method": true, "net_moment_μB_per_formula_unit": 0.0, "formation_energy_with_spin_orbit_eV_per_atom": -1.154, "band_gap_with_spin_orbit_eV": 0.58, "dimensions_of_bonding": 3, "is_polar": false, "nearest_neighbours_Å": {"Cu–Br": 2.43, "Hg–Br": 2.51, "Cs–Br": 3.86}, "neighbours": {"Cs": "12 Br (4 at 3.86 and 8 at 3.87 Å) [CsBr₁₂ cuboctahedron]", "Cu": "6 Br (4 at 2.43 and 2 at 2.97 Å) [CuBr₆ octahedron, uneven bonds]", "Hg": "6 Br (2 at 2.51 and 4 at 3.01 Å, the nearest two 180° apart)", "Br1": "1 Hg at 2.51 Å, 1 Cu at 2.97 Å (Hg–Br–Cu 180°) and 4 Cs at 3.86 Å", "Br2": "1 Cu at 2.43 Å, 1 Hg at 3.01 Å (Cu–Br–Hg 180°) and 4 Cs at 3.87 Å"}, "lowest_mixture_of_other_formulas": [{"formula": "CsCuBr3", "space_group": "I4/mmm", "share_of_atoms": 0.5, "formation_energy_eV_per_atom": -1.117, "structure_is_by_analogy": true}, {"formula": "CsHgBr3", "space_group": "C2/c", "share_of_atoms": 0.5, "formation_energy_eV_per_atom": -1.186, "structure_is_from": "the Materials Project"}], "energy_above_that_mixture_meV_per_atom": -5}, "structure": {"cell": {"a": 7.7, "c": 10.955}, "sites": [["Cs", "4d", 0, 0.5, 0.25], ["Cu", "2a", 0, 0, 0], ["Hg", "2b", 0, 0, 0.5], ["Br", "4e", 0, 0, 0.271], ["Br", "8h", 0.2234, 0.2234, 0]], "relaxed_in": "r²SCAN+rVV10", "before_relaxation": {"source": "a calculated one, made by putting other elements into a structure from the Materials Project or the Crystallography Open Database and relaxing it with the learned potential PET-OMat", "space_group": "I4/mmm", "cell": {"a": 7.884, "c": 11.441}, "sites": [["Cs", "4d", 0, 0.5, 0.25], ["Cu", "2a", 0, 0, 0], ["Hg", "2b", 0, 0, 0.5], ["Br", "4e", 0, 0, 0.2786], ["Br", "8h", 0.2194, 0.2194, 0]]}}, "notes_on_the_results": {"notes": ["Through its 6 Br, Cu shares corners with 6 Hg. Through its 6 Br, Hg shares corners with 6 Cu. That count leaves out Cs.", "The relaxed crystal is itself among the listed phases, one from Alexandria."], "on_the_method": {"known_error": "On compounds with a large volume per atom in our tests, it missed measured formation enthalpies by 0.06 eV per atom and volumes by 1.7% on average. Its competing phases and elements may have used any of our builds. Put on one zero, their energies agreed within 0.13 meV per atom in nine of ten, but about one magnetic run in fifty ended in another state."}}, "run_times": {"relaxation_and_ground_state": ["The learned potential PET-MAD, first guess at the structure, which DFT may not use (10 atoms): 10 s on 4 vCPUs (AMD EPYC).", "r²SCAN+rVV10 single point, 6 runs (10 atoms): from 10 s (3×3×3 k-mesh, spin-polarised) to 26 s (128 k-points, spin-polarised) on 4 vCPUs (Intel Xeon), summing to 98 s.", "r²SCAN+rVV10 single point, 4 runs (20 atoms, spin-polarised): from 9 s (32 k-points, light settings) to 23 s (64 k-points) on 16 vCPUs (Intel Xeon), summing to 53 s.", "r²SCAN+rVV10 relaxation (10 atoms, 75 k-points, spin-polarised, 6 steps): 14 s on 16 vCPUs (Intel Xeon).", "r²SCAN+rVV10 single point with band energies, 4 runs (20 atoms, spin-polarised): from 9 s (24 k-points, bands at 12 k-points) to 89 s (64 k-points, bands at 80 k-points) on 16 vCPUs, summing to 2.6 min.", "r²SCAN+rVV10+SOC single point with band energies (20 atoms, 24 k-points, bands at 12 k-points): 27 s on 16 vCPUs (AMD EPYC).", "Together these used 74 vCPU-minutes."]}}